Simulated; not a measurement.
{"formula": "LaMnAs2", "space_group": "I4/mmm", "property": "plasma frequency and Fermi velocity", "method": {"name": "r²SCAN", "program": "The DFT code and BoltzTraP2 26.3.1", "known_error": "In our tests on 28 metals, its plasma frequencies missed the measured ones by 13% in the median and were mostly too high, most of all in the magnets Fe and FeSn, at 1.7 and 2.6 times the measured."}, "notes": ["BoltzTraP2 interpolated the bands from 1020 irreducible k-points. The sums over the Fermi surface are at 300 K, without spin–orbit coupling. The plasma frequency is Drude's, unscreened. All electrons are taken to have one mean free path λ, which isn't calculated. Correlations that make electrons heavier are left out.", "These are the figures of the magnetic order that is given, and can change much with that order.", "The remaining notes are on the crystal's structure and ground state.", "A non-collinear magnetic order, of which none was calculated, may be lower.", "r²SCAN can give a metal moments that are too large, or that the real one lacks, and can choose the wrong order."], "caution": "The crystal's structure or ground state is in some doubt; see the notes after the results.", "values": {"plasma_frequency_eV": 2.98, "rms_fermi_velocity_1e5_m_per_s": 3.18, "resistivity_times_mean_free_path_1e-16_ohm_m2": 26.3, "lowest_plasma_frequency_eV": 1.06, "highest_plasma_frequency_eV": 3.58, "resistivity_times_mean_free_path_along_best_axis_1e-16_ohm_m2": 19.9, "resistivity_times_mean_free_path_along_worst_axis_1e-16_ohm_m2": 74.4}, "structure": {"cell": {"a": 4.123, "c": 20.979}, "sites": [["La", "4e", 0, 0, 0.1059], ["Mn", "4d", 0, 0.5, 0.25], ["As", "4c", 0, 0.5, 0], ["As", "4e", 0, 0, 0.3229]], "relaxed_in": "r²SCAN", "starting_structure": "a calculated one from the Alexandria database"}, "ground_state": {"method": "r²SCAN", "program": "dft", "energy_above_hull_meV_per_atom": 86, "magnetic_order": "antiferromagnetic"}, "notes_on_the_results": {"notes": ["The plasma frequency is 3.58 eV in the ab plane and 1.06 along c, with a root mean square of 2.98. On their own k-mesh, these sums have 0.75 states per eV and atom at the Fermi level.", "The resistivity times λ is 19.9 × 10⁻¹⁶ Ω m² in the ab plane and 74.4 along c, with a harmonic mean of 26.3.", "The remaining notes are on the crystal's structure and ground state.", "Against the structure on which the magnetic orders were first compared, the lowest one's relaxation strains the crystal by up to 2.1% and shifts atoms by up to 0.11 Å."]}, "run_times": {"this_property": ["r²SCAN single point with band energies, 10 runs (16 atoms, 288 k-points, spin-polarised): from 33 s (bands at 40 k-points) to 3.3 min (bands at 510 k-points) on 16 vCPUs (Intel Xeon), summing to 21 min.", "BoltzTraP2, band interpolation and Boltzmann transport, 5 runs (16 atoms, 14 bands): from 7 s (40 irreducible k-points) to 18 s (1,020 irreducible k-points) on 4 vCPUs (AMD EPYC), summing to 57 s.", "Together these used 5.8 vCPU-hours."]}}